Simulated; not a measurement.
{"material": "amorphous SiO₂/largely crystalline HfO₂ with an oxide layer of 75% In and 25% Ti", "family": "dipole layers between amorphous silica and largely crystalline hafnia", "design": {"dopant": "In", "codopant": "Ti", "share": 25}, "added_cations_1e14_per_cm2": {"In": 5.44, "Ti": 1.81}, "method": "Learned potentials made this structure. NEP89 quenched the two films, and PET-MAD relaxed them, and then, with every mass set to 25 u, melted the middle of the stack at 5000 K, held it at 3200 K for 4.5 ps, cooled it to 1400 K in 9 ps and then to 100 K, and relaxed it. r²SCAN at 500 eV (PAW, Γ point, dipole correction) then relaxed it for up to 12 steps, towards 0.12 eV/Å. Atoms tagged 0 stayed where the potentials put them, and those tagged 2 moved as one body. The undoped stacks' and crystalline oxides' values were calculated beforehand in the DFT code, with the same PAW files. A threshold shift is the vacuum step of a blank, which is the same stack with a layer of HfO₂, less this stack's.", "check_against_measurements": "This method missed its check: for six elements, differences between mean shifts were 0.32 V off, where 0.25 was allowed and predicting no change gives 0.44. That supports a large change's direction, and not its size. The other quantities are unchecked. No measured shift was compared for In. Measured with Ti alone, in other stacks: about +0.25 V for 1 nm of its oxide (Maeng et al., Applied Physics Letters 96, 082905, 2010).", "limits": "There is no silicon channel, gate metal or fixed charge, and the layer was put at the interface by hand. The potentials have no explicit long-range electrostatics. PET-MAD's energies favour large dipoles more than r²SCAN's do, so it probably exaggerates differences between layers. The slab's free faces can set its gap. The melt's height is fixed by an assumed volume for each oxide, which the added thickness mostly repeats.", "note": "This is one small glass. Its step scatters from glass to glass by 0.6 to 1.2 V, depending on the layer, so only the mean of many is a prediction. A state's shares are as the DFT code divides it among the atoms, and another division would give other shares.", "zero_of_the_shifts": "The blank only adds HfO₂ to HfO₂, which should shift nothing, yet its vacuum step lies 0.26 ± 0.05 V from that of the stack with no layer, for an unknown cause. So the zero of these shifts is unsure by about that much, and those from the blank were mostly more negative than the measured ones. This layer's mean shift is negative from the blank and positive from the stack with no layer, so the calculation doesn't show which way it moves a threshold.", "threshold_shift_of_all_cells_V": {"mean": -0.043, "standard_error": 0.065, "cells": 127, "mean_from_the_stack_with_no_layer": 0.22}, "r2SCAN": {"vacuum_step_hafnia_less_silica_eV": -1.29, "slab_gap_eV": 3.199, "highest_filled_state_shares": {"O": 0.95, "Si": 0.0, "Hf": 0.03, "In": 0.01, "Ti": 0.01}, "lowest_empty_state_shares": {"O": 0.53, "Si": 0.03, "Hf": 0.05, "In": 0.33, "Ti": 0.06}, "threshold_shift_V": -0.387, "largest_force_left_eV_per_angstrom": 0.405, "dopants": {"In": {"effective_coordination_number": 4.83, "oxygen_bond_angstrom": 2.149, "share_of_its_oxygens_on_Si": 0.29, "share_of_its_oxygens_on_Hf": 0.67}, "Ti": {"effective_coordination_number": 4.25, "oxygen_bond_angstrom": 1.856, "share_of_its_oxygens_on_Si": 0.33, "share_of_its_oxygens_on_Hf": 0.44}}, "Si_O_Si_bridges": 44, "oxygens_on_one_Si": 8, "O_O_bonds": 0}, "structure_from_the_learned_potentials": {"cell_angstrom": [10.5, 10.5, 29.0], "elements": "O O O O Si O O Si Si Si O O Si O O O O Si Si O O O O O Si Si O Si O O O O O Si Si Si O Si Si Si Si O O O O O O Si O O O O O O O O O O Si Si Si O O Si O O Si O O O Si O O O Hf O O Hf O O O Hf O O Hf O Hf Hf O O O O Hf Hf Hf O O O Hf Hf O O O O O O O Hf Hf Hf Hf O O Hf Hf O O O O Hf O O Hf Hf O Hf O Hf O O O Hf O O O O O O Hf O O O O O O In O Ti O Ti O In O In O O In O O O In O In O O", "tags": "010010111110011101101110100110101000000001110010011010100001000001101110212112121222212221121112211222222211111112221111121121121212121222221211111111111111111111111", "positions_angstrom": [[6.782, 2.084, 7.455], [8.881, 5.613, 10.108], [2.41, 1.189, 8.252], [6.141, 0.869, 5.215], [1.632, 5.149, 12.331], [6.708, 7.78, 6.483], [4.72, 7.508, 12.197], [10.401, 2.019, 10.8], [10.287, 4.91, 9.736], [6.602, 10.159, 13.364], [4.992, 2.397, 11.994], [4.824, 8.987, 5.336], [7.979, 6.825, 6.902], [9.906, 2.462, 12.266], [4.48, 6.228, 9.812], [0.886, 5.352, 10.891], [10.348, 5.186, 8.137], [2.386, 0.482, 9.718], [8.276, 7.101, 9.854], [9.706, 1.882, 7.857], [1.35, 1.3, 10.686], [5.492, 5.008, 11.82], [6.744, 7.046, 10.391], [5.014, 4.557, 7.652], [5.16, 1.057, 11.058], [10.426, 5.354, 6.521], [1.465, 5.712, 6.07], [10.232, 3.112, 13.737], [2.058, 9.432, 9.338], [2.702, 5.34, 8.347], [0.749, 4.397, 13.545], [10.083, 3.88, 5.965], [10.309, 3.32, 9.887], [9.359, 0.531, 8.692], [7.016, 2.098, 5.842], [4.957, 0.007, 5.943], [5.346, 5.989, 5.393], [6.513, 0.741, 8.312], [1.21, 9.049, 7.975], [5.143, 7.518, 6.003], [9.977, 2.309, 6.311], [8.973, 8.063, 10.964], [7.48, 8.839, 13.149], [0.312, 1.836, 14.519], [9.336, 6.486, 6.026], [7.905, 10.429, 8.33], [3.754, 0.505, 10.537], [2.366, 6.455, 7.22], [0.948, 1.643, 5.976], [5.065, 3.811, 18.094], [6.09, 1.268, 9.764], [7.331, 5.355, 7.091], [10.093, 9.017, 13.072], [8.602, 1.874, 5.502], [2.953, 4.194, 12.203], [1.222, 7.476, 7.766], [6.362, 3.542, 5.442], [3.753, 7.246, 6.866], [2.174, 0.802, 6.656], [5.395, 6.521, 11.122], [5.979, 4.816, 6.372], [10.334, 9.829, 8.251], [5.356, 10.391, 7.541], [4.13, 4.898, 8.968], [1.809, 9.721, 6.628], [2.73, 8.946, 14.304], [4.389, 3.836, 11.554], [3.577, 0.885, 5.836], [9.36, 0.906, 10.257], [2.003, 6.569, 12.948], [8.853, 8.091, 12.619], [8.545, 7.534, 8.221], [7.729, 5.592, 21.958], [6.461, 4.406, 15.361], [2.478, 6.712, 22.255], [9.668, 5.731, 16.322], [9.427, 6.125, 20.168], [9.48, 1.46, 22.256], [6.041, 5.45, 20.198], [7.727, 8.119, 21.766], [7.559, 2.994, 18.84], [4.228, 4.128, 23.355], [4.219, 2.871, 21.772], [5.978, 8.084, 23.718], [2.477, 1.463, 22.256], [2.462, 0.907, 20.248], [5.98, 6.71, 22.25], [4.227, 9.377, 23.353], [2.48, 5.278, 23.785], [8.897, 3.698, 14.48], [4.483, 9.148, 16.818], [0.725, 8.118, 21.769], [8.95, 10.484, 17.611], [2.276, 7.327, 18.456], [4.859, 5.278, 16.349], [5.981, 5.276, 23.779], [0.726, 2.869, 21.774], [8.53, 1.869, 16.704], [6.029, 1.94, 18.167], [5.979, 1.46, 22.255], [9.479, 2.833, 23.727], [2.475, 8.085, 23.724], [5.978, 0.024, 23.782], [2.479, 0.026, 23.783], [4.227, 0.346, 21.963], [7.727, 2.868, 21.771], [0.382, 8.304, 18.83], [9.533, 6.865, 18.213], [7.854, 4.605, 19.999], [0.959, 10.157, 19.618], [4.262, 10.356, 19.769], [1.72, 7.436, 16.532], [5.898, 10.482, 11.968], [0.728, 9.374, 23.354], [7.729, 9.373, 23.352], [9.479, 0.023, 23.783], [9.846, 3.598, 19.378], [2.505, 6.122, 20.191], [4.127, 1.008, 18.054], [9.213, 3.634, 17.435], [8.335, 8.433, 17.819], [7.729, 0.344, 21.965], [4.208, 4.864, 19.577], [6.211, 8.508, 17.631], [9.477, 8.082, 23.721], [0.948, 4.566, 19.986], [2.741, 9.026, 19.336], [7.73, 4.126, 23.351], [2.514, 3.606, 19.29], [9.477, 5.276, 23.781], [8.115, 5.341, 18.157], [0.729, 4.125, 23.358], [0.85, 5.728, 18.309], [5.977, 2.836, 23.723], [4.057, 6.25, 18.095], [0.729, 0.342, 21.964], [0.73, 5.59, 21.965], [2.477, 2.835, 23.728], [9.48, 6.709, 22.252], [4.22, 8.12, 21.769], [9.554, 0.335, 19.479], [4.227, 5.594, 21.964], [3.056, 4.195, 16.267], [0.572, 3.373, 16.883], [2.843, 0.839, 15.72], [1.292, 5.287, 16.05], [6.4, 6.823, 16.422], [4.533, 0.256, 15.967], [8.739, 6.639, 13.332], [3.451, 7.488, 13.632], [5.603, 1.838, 16.099], [7.914, 5.919, 15.04], [5.505, 10.096, 14.519], [9.73, 0.18, 14.09], [4.115, 3.634, 9.952], [5.756, 1.265, 20.095], [7.221, 2.496, 14.987], [9.994, 9.815, 15.973], [7.707, 0.839, 13.805], [5.498, 8.805, 19.396], [2.354, 2.287, 17.309], [6.888, 0.004, 17.588], [1.615, 9.548, 15.972], [1.147, 0.402, 17.779], [4.041, 6.351, 14.904]]}, "structure_after_r2SCAN": {"cell_angstrom": [10.5, 10.5, 29.0], "elements": "O O O O Si O O Si Si Si O O Si O O O O Si Si O O O O O Si Si O Si O O O O O Si Si Si O Si Si Si Si O O O O O O Si O O O O O O O O O O Si Si Si O O Si O O Si O O O Si O O O Hf O O Hf O O O Hf O O Hf O Hf Hf O O O O Hf Hf Hf O O O Hf Hf O O O O O O O Hf Hf Hf Hf O O Hf Hf O O O O Hf O O Hf Hf O Hf O Hf O O O Hf O O O O O O Hf O O O O O O In O Ti O Ti O In O In O O In O O O In O In O O", "tags": "010010111110011101101110100110101000000001110010011010100001000001101110212112121222212221121112211222222211111112221111121121121212121222221211111111111111111111111", "positions_angstrom": [[6.782, 2.084, 7.455], [8.974, 5.589, 10.135], [2.41, 1.189, 8.252], [6.141, 0.869, 5.215], [1.836, 5.263, 12.221], [6.708, 7.78, 6.483], [4.844, 7.571, 11.984], [10.489, 2.029, 10.784], [10.394, 4.935, 9.733], [6.94, 10.054, 13.314], [5.1, 2.413, 11.96], [4.824, 8.987, 5.336], [7.979, 6.825, 6.902], [10.04, 2.502, 12.275], [4.58, 6.232, 9.737], [1.042, 5.456, 10.816], [10.348, 5.186, 8.137], [2.443, 0.459, 9.718], [8.409, 7.081, 9.8], [9.706, 1.882, 7.857], [1.404, 1.258, 10.697], [5.71, 5.007, 11.665], [6.897, 7.097, 10.356], [5.014, 4.557, 7.652], [5.204, 0.993, 11.132], [10.426, 5.354, 6.521], [1.465, 5.712, 6.07], [10.68, 3.072, 13.693], [2.086, 9.42, 9.324], [2.702, 5.34, 8.347], [1.056, 4.402, 13.405], [10.083, 3.88, 5.965], [10.492, 3.348, 9.897], [9.359, 0.531, 8.692], [7.016, 2.098, 5.842], [4.957, 0.007, 5.943], [5.346, 5.989, 5.393], [6.513, 0.741, 8.312], [1.21, 9.049, 7.975], [5.143, 7.518, 6.003], [9.977, 2.309, 6.311], [9.272, 8.116, 10.676], [7.843, 8.84, 12.794], [0.828, 1.734, 14.274], [9.336, 6.486, 6.026], [7.905, 10.429, 8.33], [3.799, 0.45, 10.58], [2.366, 6.455, 7.22], [0.948, 1.643, 5.976], [5.703, 3.919, 17.575], [6.144, 1.144, 9.828], [7.331, 5.355, 7.091], [10.484, 9.064, 12.743], [8.602, 1.874, 5.502], [3.185, 4.368, 12.113], [1.222, 7.476, 7.766], [6.362, 3.542, 5.442], [3.753, 7.246, 6.866], [2.174, 0.802, 6.656], [5.546, 6.521, 11.004], [5.979, 4.816, 6.372], [10.334, 9.829, 8.251], [5.356, 10.391, 7.541], [4.13, 4.898, 8.968], [1.809, 9.721, 6.628], [3.198, 9.274, 13.887], [4.568, 3.858, 11.481], [3.577, 0.885, 5.836], [9.392, 0.97, 10.247], [2.156, 6.626, 13.006], [9.25, 8.126, 12.316], [8.545, 7.534, 8.221], [8.432, 5.746, 21.379], [6.936, 4.512, 14.694], [3.18, 6.865, 21.676], [10.382, 6.305, 15.667], [10.148, 6.289, 19.556], [10.182, 1.614, 21.677], [6.739, 5.644, 19.596], [8.43, 8.272, 21.187], [8.157, 3.141, 18.438], [4.93, 4.282, 22.776], [4.922, 3.025, 21.193], [6.68, 8.238, 23.139], [3.18, 1.616, 21.677], [3.162, 1.09, 19.684], [6.682, 6.864, 21.671], [4.929, 9.531, 22.774], [3.183, 5.431, 23.206], [9.449, 3.661, 14.615], [4.587, 9.182, 16.719], [1.427, 8.272, 21.19], [9.334, 10.405, 17.286], [3.064, 7.604, 17.827], [5.414, 5.289, 15.84], [6.683, 5.43, 23.199], [1.428, 3.022, 21.194], [8.832, 1.797, 16.425], [6.711, 2.034, 17.657], [6.681, 1.614, 21.676], [10.181, 2.986, 23.147], [3.178, 8.238, 23.145], [6.68, 0.178, 23.202], [3.181, 0.18, 23.203], [4.93, 0.499, 21.383], [8.43, 3.022, 21.191], [1.007, 8.597, 18.096], [10.232, 7.066, 17.58], [8.551, 4.801, 19.424], [1.615, 10.355, 19.113], [4.909, 10.402, 19.246], [2.386, 7.668, 15.947], [5.845, 10.499, 12.22], [1.43, 9.527, 22.774], [8.431, 9.526, 22.772], [10.181, 0.177, 23.204], [10.518, 3.732, 18.884], [3.213, 6.327, 19.61], [4.774, 1.143, 17.582], [9.764, 3.532, 16.964], [8.735, 8.426, 17.398], [8.431, 0.497, 21.385], [4.87, 5.042, 19.063], [6.589, 8.532, 17.05], [10.18, 8.235, 23.142], [1.594, 4.815, 19.377], [3.282, 9.127, 19.105], [8.432, 4.28, 22.772], [3.162, 3.812, 18.727], [10.179, 5.429, 23.201], [8.903, 5.353, 17.483], [1.431, 4.279, 22.778], [1.599, 5.974, 17.71], [6.679, 2.99, 23.144], [4.739, 6.38, 17.549], [1.431, 0.496, 21.384], [1.432, 5.744, 21.385], [3.179, 2.989, 23.149], [10.182, 6.863, 21.672], [4.922, 8.274, 21.189], [10.153, 0.442, 19.014], [4.93, 5.748, 21.384], [3.594, 4.32, 15.72], [1.128, 3.568, 16.358], [3.479, 1.041, 15.243], [1.869, 5.543, 15.491], [6.944, 6.819, 15.968], [4.991, 0.327, 15.771], [9.177, 6.647, 12.932], [3.688, 7.642, 13.446], [6.074, 1.907, 15.621], [8.486, 6.019, 14.73], [6.264, 9.702, 14.739], [10.075, 0.189, 13.786], [4.175, 3.614, 9.912], [6.442, 1.311, 19.545], [7.606, 2.588, 14.486], [10.447, 9.913, 15.675], [8.042, 0.808, 13.508], [6.087, 8.774, 18.883], [2.955, 2.527, 16.833], [7.264, -0.012, 17.16], [2.098, 9.804, 15.586], [1.911, 0.657, 17.319], [4.539, 6.557, 14.59]]}, "run_times": ["melt and quench of 2 cells with the learned potential PET-MAD, 64 runs (165 atoms): 2,012 to 5,506 s each on 4 vCPUs (AMD EPYC, Intel Xeon).", "r²SCAN relaxation, 127 runs (165 atoms): 102 to 1,129 s each on 16 vCPUs (AMD EPYC, Intel Xeon).", "HSE06 single point, 4 runs (165 atoms): 474 to 1,427 s each on 16 vCPUs (AMD EPYC, Intel Xeon)."]}